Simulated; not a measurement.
{"formula": "V2Pd9Ag", "space_group": "P4/mmm", "property": "altermagnetism and spin splitting", "method": {"name": "r²SCAN", "program": "dft", "known_error": "Its classing of a given order agreed with a second analysis for all 137 antiferromagnets in our tests, so it is as sure as the calculated order and structure."}, "notes": ["The remaining notes are on the crystal's structure and ground state.", "r²SCAN can give a metal moments that are too large, or that the real one lacks, and can choose the wrong order."], "structure": {"cell": {"a": 3.889, "c": 11.763}, "sites": [["V", "2g", 0, 0, 0.3295], ["Pd", "1c", 0.5, 0.5, 0], ["Pd", "2e", 0, 0.5, 0.5], ["Pd", "2h", 0.5, 0.5, 0.3388], ["Pd", "4i", 0, 0.5, 0.1769], ["Ag", "1a", 0, 0, 0]], "relaxed_in": "r²SCAN", "starting_structure": "a calculated one from the Alexandria database"}, "values": {"is_altermagnet": false, "largest_spin_moment_within_a_sphere_μB": 1.59}, "ground_state": {"method": "r²SCAN", "program": "dft", "energy_above_hull_meV_per_atom": 5, "magnetic_order": "antiferromagnetic"}, "notes_on_the_results": {"notes": ["In the calculated order, spins are opposed in all of the V–V pairs at 3.89 Å and in all at 4.01 Å. The real crystal's pattern can be another.", "It isn't an altermagnet, since a translation takes one spin's atoms to the other's, which makes the two spins' bands the same at every k-point. None of the orders that were searched is one."]}}